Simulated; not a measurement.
{"formula": "Ba2SnSbSe5", "space_group": "Cmc2_1", "property": "surface energy and work function", "of": {"face": "(1 0 0)", "termination": "half a plane of Ba2SnSbSe5, with Ba2SnSbSe5 at 2.32 Å beneath it as cut"}, "method": {"name": "r²SCAN+rVV10 on a slab", "program": "dft", "known_error": "In our r²SCAN tests, work functions were 0.2 eV too low on average and up to 0.7 (37 faces of 16 crystals), and five elements' mean surface energies within 21% of measurement; compounds' are untested."}, "notes": ["The surface stress is rough: in our test on one face of a metal, it went from 0.8 to 1.9 N/m with the mesh and the thickness.", "The cut leaves half of one plane on each side, and a face that ends in a whole plane can have very different values.", "The cut breaks 10.2 Ba–Se (3.31 to 3.50 Å), 3.4 Sb–Se (2.90 to 3.11 Å) and 1.7 Sn–Se (2.61 Å) bonds per nm², for the two new faces together.", "The slab is bare and stoichiometric. A learned potential (PET-OMat) chose its cut and starting positions, from which r²SCAN+rVV10 relaxed it, with its middle held. A reconstruction may have been missed, and no other thickness was tried.", "The values leave out spin–orbit coupling."], "structure": {"cell": {"a": 4.647, "b": 18.718, "c": 12.581}, "sites": [["Ba", "4a", 0, 0.1148, 0], ["Ba", "4a", 0, 0.126, 0.3817], ["Sn", "4a", 0, 0.4404, 0.2368], ["Sb", "4a", 0, 0.2187, 0.665], ["Se", "4a", 0, 0.0402, 0.6462], ["Se", "4a", 0, 0.2865, 0.0279], ["Se", "4a", 0, 0.3107, 0.3238], ["Se", "4a", 0, 0.3562, 0.6883], ["Se", "4a", 0, 0.4976, 0.9196]], "relaxed_in": "r²SCAN+rVV10", "starting_structure": "a calculated one from the Alexandria database", "slab": {"atoms": 90, "thickness_A": 11.6, "surface_cell": {"a": 12.58, "b": 18.72, "gamma": 90.0}}}, "values": {"surface_energy_J_per_m2": 0.51, "work_function_eV": 4.11, "tensile_surface_stress_averaged_over_directions_N_per_m": -0.1, "outer_atoms_move_out_from_slab_middle_A": {"Ba": -0.44, "Se": {"least": -0.41, "greatest": -0.02}, "Sb": -0.6, "Sn": 0.2}}, "ground_state": {"method": "r²SCAN+rVV10", "program": "dft", "energy_above_hull_meV_per_atom": 35, "magnetic_order": "none"}, "notes_on_the_results": {"notes": ["Another cut of this face gives 0.53 J/m²."]}, "run_times": {"this_property": ["The learned potential PET-OMat, first guess at the structure, which DFT may not use (18 atoms): 8 s on 4 vCPUs (AMD EPYC).", "The learned potential PET-OMat, screening and relaxations of candidate slabs, 3 runs (at most 112 atoms): from 61 s (1 face) to 5.6 min (14 faces) on 16 vCPUs, summing to 7.8 min.", "r²SCAN+rVV10 relaxation in a fixed cell, 5 runs (cell with vacuum): from 97 s (18 atoms, 32 k-points, 7 steps) to 12 min (72 atoms, 12 k-points, 7 steps) on 16 vCPUs (Intel Xeon), summing to 32 min.", "r²SCAN+rVV10 single point, 8 runs: from 1.7 min (18 atoms, 72 k-points, cell with vacuum) to 13 min (72 atoms, 20 k-points, cell with vacuum) on 16 vCPUs (Intel Xeon), summing to 40 min.", "r²SCAN+rVV10 single point with band energies, 2 runs (72 atoms, 20 k-points, bands at 14 k-points, cell with vacuum): 4.2 to 13 min each on 16 vCPUs.", "Together these used 26 vCPU-hours.", "These runs were for 5 cuts of its faces together."]}}